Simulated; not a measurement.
{"formula": "Cu9Se8", "space_group": "R3m", "property": "relaxed structure and formation energy", "method": {"name": "r²SCAN", "program": "dft", "known_error": "On compounds other than oxides and halides in our tests, it missed measured formation enthalpies by 0.06 eV per atom and volumes by 1.6% on average. Its competing phases and elements may have used any of our builds. Put on one zero, their energies agreed within 0.13 meV per atom in nine of ten, but about one magnetic run in fifty ended in another state."}, "notes": ["A learned potential took the relaxation's first steps, and DFT finished it. No distortion of lower symmetry was looked for, except any that an order of spins or orbitals brings, so the crystal may be unstable against one.", "The hull is built from a list of measured and predicted phases of these elements, in the same method. Most of those were relaxed by a learned potential and then loosely by DFT, which in a few left the potential's cell as it was.", "In our tests the cohesive energies of 22 transition metals missed by 0.4 eV per atom on average, and a compound carries its elements' errors in proportion.", "The states at the Fermi level are averaged over about 0.1 eV.", "A label such as Cu1 counts that element's sites, in the structure's order.", "The formation energy is relative to fcc Cu and trigonal Se."], "values": {"formation_energy_eV_per_atom": -0.179, "energy_above_hull_meV_per_atom": 21, "cohesive_energy_eV_per_atom": 3.43, "band_gap_eV": 0.0, "states_at_fermi_level_per_eV_per_atom": 0.74, "unenhanced_sommerfeld_coefficient_mJ_per_K2_per_mol_of_atoms": 1.75, "density_g_per_cm3": 6.02, "volume_Å3_per_atom": 19.52, "magnetic_order": "none", "dimensions_of_bonding": 3, "is_polar": true, "nearest_neighbours_Å": {"Cu–Se": 2.32}, "neighbours": {"Cu1 and Cu7": "4 Se at 2.39 to 2.48 Å and 3 Cu at 2.77 Å [CuSe₄ tetrahedron]", "Cu2 and Cu8": "4 Se at 2.32 to 2.45 Å [CuSe₄ tetrahedron, angles 105 to 114°]", "Cu3, Cu4, Cu5, Cu6 and Cu9": "4 Se at 2.35 to 2.40 Å [CuSe₄ tetrahedron]", "Se1 and Se6": "5 Cu at 2.36 to 2.48 Å", "Se2, Se3, Se5, Se7 and Se8": "4 Cu at 2.32 to 2.37 Å", "Se4": "6 Cu (3 at 2.42 and 3 at 2.45 Å)"}, "lowest_mixture_of_other_formulas": [{"formula": "CuSe", "space_group": "P-3m1", "share_of_atoms": 0.706, "formation_energy_eV_per_atom": -0.203, "structure_is_from": "our own calculations"}, {"formula": "Cu3Se2", "space_group": "P-42_1m", "share_of_atoms": 0.294, "formation_energy_eV_per_atom": -0.191, "structure_is_from": "the Materials Project"}], "energy_above_that_mixture_meV_per_atom": 21}, "structure": {"cell": {"a": 3.874, "c": 76.592}, "sites": [["Cu", "3a", 0, 0, 0], ["Cu", "3a", 0, 0, 0.0632], ["Cu", "3a", 0, 0, 0.1283], ["Cu", "3a", 0, 0, 0.2505], ["Cu", "3a", 0, 0, 0.5024], ["Cu", "3a", 0, 0, 0.6243], ["Cu", "3a", 0, 0, 0.688], ["Cu", "3a", 0, 0, 0.755], ["Cu", "3a", 0, 0, 0.8764], ["Se", "3a", 0, 0, 0.0323], ["Se", "3a", 0, 0, 0.1592], ["Se", "3a", 0, 0, 0.2814], ["Se", "3a", 0, 0, 0.4087], ["Se", "3a", 0, 0, 0.5332], ["Se", "3a", 0, 0, 0.6557], ["Se", "3a", 0, 0, 0.7853], ["Se", "3a", 0, 0, 0.9071]], "relaxed_in": "r²SCAN", "before_relaxation": {"source": "a calculated one from the Alexandria database", "space_group": "Cm", "cell": {"a": 6.797, "b": 3.914, "c": 25.697, "beta": 95.21}, "sites": [["Cu", "2a", 0, 0, 0], ["Cu", "2a", 0.0606, 0, 0.1942], ["Cu", "2a", 0.1294, 0, 0.3854], ["Cu", "2a", 0.2597, 0, 0.7552], ["Cu", "2a", 0.3698, 0, 0.1199], ["Cu", "2a", 0.4358, 0, 0.3198], ["Cu", "2a", 0.5077, 0, 0.512], ["Cu", "2a", 0.6286, 0, 0.8773], ["Cu", "2a", 0.8862, 0, 0.6332], ["Se", "2a", 0.092, 0, 0.2874], ["Se", "2a", 0.2289, 0, 0.6624], ["Se", "2a", 0.3423, 0, 0.0282], ["Se", "2a", 0.473, 0, 0.4175], ["Se", "2a", 0.6024, 0, 0.7844], ["Se", "2a", 0.7156, 0, 0.1583], ["Se", "2a", 0.8503, 0, 0.54], ["Se", "2a", 0.9715, 0, 0.9065]]}}, "notes_on_the_results": {"notes": ["The crystal's relaxation began in space group Cm with 17 atoms in the primitive cell, and ended within 0.03 Å of the higher symmetry of space group R3m.", "Through its 4 Se, each Cu shares edges with 0 to 3 Cu, and corners with 10 to 13 Cu (Cu–Se–Cu 105 to 180°).", "Another structure of this formula, one from the Materials Project in space group Cm, is level with the crystal, and has nearly the same volume.", "No lower state came from starting with parallel or opposed spins."]}, "run_times": {"relaxation_and_ground_state": ["The learned potential PET-MAD, first guess at the structure, which DFT may not use (17 atoms): 17 s on 4 vCPUs (AMD EPYC).", "r²SCAN single point, 2 runs (17 atoms): 51 s (36 k-points, spin-polarised) and 55 s (96 k-points, light settings) on 4 vCPUs (Intel Xeon).", "r²SCAN single point, 13 runs (light settings): from 20 s (17 atoms, 162 k-points) to 87 s (34 atoms, 81 k-points, spin-polarised) on 16 vCPUs (Intel Xeon), summing to 8.6 min.", "r²SCAN relaxation, 2 runs (17 atoms): 95 s (120 k-points, 7 steps) and 2.5 min (338 k-points, 4 steps) on 16 vCPUs (Intel Xeon).", "r²SCAN single point with band energies (17 atoms, 144 k-points, bands at 189 k-points): 63 s on 16 vCPUs (Intel Xeon).", "Together these used 3.8 vCPU-hours."]}}